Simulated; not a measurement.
{"formula": "La6Ge2SiTe3", "space_group": "C2/m", "property": "Bader charges", "method": {"name": "r²SCAN+rVV10, with Bader's analysis of the density", "program": "our DFT code", "known_error": "In our tests on over 100 crystals, our DFT code's and VASP's mean charges of an element differed by 0.01 e in the median, and by about 0.3 e at most, in perchlorates, where our DFT code's match a calculation with all the electrons."}, "notes": ["A Bader charge is not an oxidation state: in a salt it's usually smaller, and in an alloy it also counts how the atoms share the space.", "Our own script averages the atoms' charges, and gives any maximum of the density on a bond between two like atoms of a non-metal or metalloid to those atoms.", "Electrons between the atoms, as in an electride, count as an atom's unless the density has a maximum there.", "The values leave out spin–orbit coupling."], "caution": "The crystal's structure or ground state is in some doubt; see the notes after the results.", "structure": {"cell": {"a": 19.771, "b": 4.481, "c": 9.097, "beta": 104.41}, "sites": [["La", "4i", 0.1606, 0, 0.0975], ["La", "4i", 0.1724, 0, 0.5688], ["La", "4i", 0.4944, 0, 0.765], ["Ge", "4i", 0.3334, 0, 0.6668], ["Si", "2a", 0, 0, 0], ["Te", "2c", 0, 0, 0.5], ["Te", "4i", 0.3332, 0, 0.1667]], "relaxed_in": "r²SCAN+rVV10", "starting_structure": "a calculated one from the Alexandria database"}, "values": {"mean_charges_e": {"La": 1.58, "Ge": -1.85, "Si": -1.87, "Te": -1.3}, "mean_basin_volumes_Å3": {"La": 24.3, "Ge": 37.9, "Si": 37.8, "Te": 43.6}}, "ground_state": {"method": "r²SCAN+rVV10", "program": "our DFT code", "energy_above_hull_meV_per_atom": 15, "magnetic_order": "none"}, "notes_on_the_results": {"notes": ["The remaining notes are on the crystal's structure and ground state.", "The ground state's bands, in r²SCAN+rVV10, touch or overlap only slightly, and that functional can close a real gap."]}, "run_times": {"this_property": ["Our DFT code, r²SCAN+rVV10 single point with Bader charges (12 atoms, 270 k-points): 36 s on 16 vCPUs (AMD EPYC)."]}}